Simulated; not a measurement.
{"formula": "C10H9BrO5", "space_group": "P-1", "property": "Bader charges", "method": {"name": "r²SCAN+rVV10, with Bader's analysis of the density", "program": "our DFT code", "known_error": "In our tests on over 100 crystals, our DFT code's and VASP's mean charges of an element differed by 0.01 e in the median, and by about 0.3 e at most, in perchlorates, where our DFT code's match a calculation with all the electrons."}, "notes": ["Sites are numbered by element in the order of the structure's list, and are given only where an element's atoms differ by 0.05 e or more.", "A Bader charge is not an oxidation state: in a salt it's usually smaller, and in an alloy it also counts how the atoms share the space.", "Our own script averages the atoms' charges, and gives any maximum of the density on a bond between two like atoms of a non-metal or metalloid to those atoms.", "The remaining notes are on the crystal's structure and ground state.", "In a crystal of molecules, the gap in r²SCAN+rVV10 was typically 35 to 45% narrower than by G₀W₀ in our tests."], "structure": {"cell": {"a": 7.355, "b": 7.816, "c": 9.461, "alpha": 103.31, "beta": 95.4, "gamma": 112.1}, "sites": [["C", "2i", 0.1598, 0.3762, 0.2578], ["C", "2i", 0.1831, 0.8631, 0.469], ["C", "2i", 0.1993, 0.281, 0.025], ["C", "2i", 0.216, 0.1787, 0.892], ["C", "2i", 0.222, 0.4713, 0.0547], ["C", "2i", 0.2619, 0.2756, 0.7829], ["C", "2i", 0.2675, 0.5713, 0.9498], ["C", "2i", 0.2847, 0.1677, 0.6396], ["C", "2i", 0.2878, 0.4679, 0.8131], ["C", "2i", 0.3186, 0.8775, 0.1117], ["H", "2i", 0.0169, 0.337, 0.2942], ["H", "2i", 0.0698, 0.7185, 0.4526], ["H", "2i", 0.1526, 0.9203, 0.3793], ["H", "2i", 0.1941, 0.0297, 0.8702], ["H", "2i", 0.1767, 0.8449, 0.1487], ["H", "2i", 0.2873, 0.4208, 0.3478], ["H", "2i", 0.3318, 0.8629, 0.4756], ["H", "2i", 0.3775, 0.0232, 0.1019], ["H", "2i", 0.4266, 0.8628, 0.1896], ["O", "2i", 0.1521, 0.2157, 0.1438], ["O", "2i", 0.1679, 0.9778, 0.6065], ["O", "2i", 0.1881, 0.5317, 0.1925], ["O", "2i", 0.289, 0.754, 0.9654], ["O", "2i", 0.3947, 0.2356, 0.5604], ["Br", "2i", 0.3411, 0.6044, 0.6696]], "relaxed_in": "r²SCAN+rVV10", "starting_structure": "a measured one from the Crystallography Open Database"}, "values": {"mean_charges_e": {"C": 0.51, "H": 0.08, "O": -1.15, "Br": -0.02}, "charges_of_unlike_sites_e": {"C1": 0.91, "C2": 0.41, "C3": 0.51, "C4": 0.05, "C5": 0.53, "C6": 0.02, "C7": 0.67, "C8": 1.62, "C9": -0.07, "C10": 0.44, "H1": 0.09, "H2": 0.05, "H3": 0.06, "H4": 0.12, "H5": 0.05, "H6": 0.11, "H7": 0.08, "H8": 0.08, "H9": 0.04, "O1": -1.12, "O2": -1.14, "O3": -1.11, "O4": -1.16, "O5": -1.22}, "mean_basin_volumes_Å3": {"C": 8.2, "H": 5.9, "O": 14.4, "Br": 31.5}}, "ground_state": {"method": "r²SCAN+rVV10", "program": "our DFT code", "energy_above_hull_meV_per_atom": 315, "magnetic_order": "none"}, "notes_on_the_results": {"notes": ["The remaining notes are on the crystal's structure and ground state.", "Its volume ends 9% smaller than in the measured structure from which it began. The calculation leaves out thermal and zero-point expansion."]}, "run_times": {"this_property": ["Our DFT code, r²SCAN+rVV10 single point with Bader charges (50 atoms, 100 k-points): 36 s on 16 vCPUs (AMD EPYC)."]}}